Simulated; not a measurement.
{"capacitor": "A film of wurtzite Ga₀.₆₇Sc₀.₃₃N (0001), 8 cation planes thick, at the polar bulk's lattice, between Ta-ended TaC(111) electrodes", "model": "It's a periodic stack at 0 K, which starts as one domain with abrupt, coherent interfaces, though the search may move their outermost anions. One slab of the electrode joins the film's top to the next image's bottom, which shorts the capacitor. The cell's area is 28.4 Å², each plane has 3 of the film's cations, and the electrodes are strained onto it. The alloy is one ordered arrangement, with the same composition in every layer, and its rarer cations in zigzag chains of neighbours across the film, so its gap can differ from a random alloy's. Unless a change is named, the film starts stoichiometric, in whole bilayers. Polarisation is counted from the flat, layered form's, so it points to the metal-polar face.", "method": "Plane-wave PAW DFT in VASP 6.6.1 at 520 eV, with 5 irreducible k-points, Gaussian smearing of 0.15 eV and no spin. For each face the learned potential PET-MAD proposed structures, from a basin-hopping search of the registry and the outermost atoms' places, at one orientation of the electrode. Where it found several low ones, they were ranked by three DFT steps each, in a film of 6 cation planes whose middle was held as in the bulk. The whole stack's atoms and its third cell vector were then relaxed in r²SCAN+rVV10, with PET-MAD proposing the steps. Every other method is a single point on that structure. A barrier is the distance from the Fermi level to the film's band edge, extrapolated to its outermost cations along the straight line of the electrostatic potential at its middle's atoms, whose slope is the field. In a polar (001) fluorite that line is fitted with a tail from each face, which falls to 31% a plane, so its field is the one that the middle would have without the faces' distortions. r²SCAN+rVV10's edges are those of a crystal that repeats the film's middle, on a Γ-centred mesh and without spin–orbit coupling. Each other method's edges are those, moved by its difference from r²SCAN+rVV10 in the bulk. r²SCAN+rVV10, PBEsol, LDA and RPBE, whose gaps are too small, are each self-consistent in the whole stack. The values with HSE06's edges keep r²SCAN+rVV10's potential and Fermi level in the stack. The polarisation is the Berry phase of the crystal that repeats the middle, and the displacement field adds the electrons' response to the film's field, by PBEsol's optical permittivity. A layer's offset is null where it lacks a fifth or more of the bulk's anions. A contact is a pair within 1.2 times the sum of its covalent radii, and isn't a bond where anions lie between two metals.", "known_errors": "These ideal interfaces miss our marks against measured ones, which are rough, oxidised and full of defects. Our 52 barriers with HSE06's edges are a mean of 0.6 eV (28%) off, counting three that we couldn't calculate as wholly wrong, and their changes between electrodes 0.47 eV (94%), with 71% of signs right. In GaN the Fermi level always came out too near the valence band, by up to 1.2 eV. In our own tests, HSE06 in the whole stack differed from its edges alone by a mean of 0.15 eV, and by up to 0.7 (25%). An electrode twice as thick moved two stacks' barriers by up to 0.07 eV (3%), and Quantum ESPRESSO matched VASP's PBEsol barriers to a mean of 0.01 eV (under 1%). The barriers' changes on switching also miss our mark. Eight are a mean of 0.7 eV (130%) from measured ones, which is worse than guessing no change. SrRuO₃'s screening length on BaTiO₃ is 2.1 and 3.4 times two measured ones. An electrode twice as thick moved two stacks' changes by 0.05 eV (14 and 10%). Faces of nearly the same energy can have very different barriers, and the search can miss a lower one. Between HfO₂, Hf₀.₅Zr₀.₅O₂ and ZrO₂ on one electrode, beyond the usual shift between those films, 30% of the barriers differed by over 0.25 eV (14% of their mean), and the worst by 2.5 eV, which can reverse the change on switching. So such a difference may come from the face that was found, and not from the film or electrode.", "numerical_checks": "The relaxation took 6 DFT points, and left a largest force of 0.022 eV/Å. A single point with spin ended with no moment over 0.05 µB. A finer k-mesh moves PBEsol's barriers by up to 0.027 eV (0.9% of its gap), and the voltage across the film from -0.765 to -0.793 V (by 4%).", "doubts": ["Some of these results are doubtful; see the notes after them."], "the_film's_bulk": {"lattice": "stress-free", "atoms_in_its_cell": 12, "that_cell's_r²SCAN+rVV10_edges_A": [5.725, 5.725, 5.174], "angles_deg": [90.0, 90.0, 120.0], "gaps_eV": {"r²SCAN+rVV10": 3.49, "PBEsol": 3.05, "LDA": 3.09, "RPBE": 3.19, "HSE06": 4.32}, "the_polar_phase's_r²SCAN+rVV10_polarisation_across_the_film_uC_per_cm2": 114.9, "its_PBEsol_optical_permittivity": 6.32}, "the_electrodes": {"crystal": "rock-salt TaC", "face": "Ta-ended TaC(111)", "r²SCAN+rVV10_bulk_a_b_c_A": [4.454, 4.454, 4.454], "principal_strains_to_fit_the_film_percent": [5.0, 4.9], "atomic_planes": 7, "atoms_in_its_first_plane": {"Ta": 3}}, "on_switching": {"about": "The downward state is the upward one inverted. Each polarity has its own lowest interfaces, so these include any change in their bonding or registry, which a real electrode may not follow. The effective screening length is ε₀ times the barrier's change over the displacement field's, and is negative where that bonding outweighs the imperfect screening.", "either_electrode": {"electron_barrier_with_the_polarisation_pointing_away_less_towards_it_eV": {"r²SCAN+rVV10": 0.81, "PBEsol": 0.77, "LDA": 0.75, "RPBE": 0.77, "the_methods_agree_in_sign": "yes", "PBEsol_on_a_finer_k-mesh": 0.79}, "r²SCAN+rVV10_effective_screening_length_A": 0.033}}, "polarised_upwards": {"outcome": "It stays polar, with 98% of the bulk's polarisation across its middle.", "between_the_outermost_cation_planes_A": 18.04, "barriers_at_the_bottom_and_top_eV": {"HSE06's edges on r²SCAN+rVV10's line-up": {"for_electrons": [1.51, 0.7], "for_holes": [2.78, 3.59]}, "r²SCAN+rVV10": {"for_electrons": [1.18, 0.37], "for_holes": [2.28, 3.08]}, "PBEsol": {"for_electrons": [1.03, 0.26], "for_holes": [1.99, 2.76]}, "LDA": {"for_electrons": [1.08, 0.32], "for_holes": [1.99, 2.74]}, "RPBE": {"for_electrons": [1.1, 0.33], "for_holes": [2.06, 2.83]}, "PBEsol_on_a_finer_k-mesh": {"for_electrons": [1.03, 0.24], "for_holes": [1.99, 2.78]}}, "upward_field_in_the_film_MV_per_cm": {"r²SCAN+rVV10": -4.5, "PBEsol": -4.2, "LDA": -4.2, "RPBE": -4.3}, "r²SCAN+rVV10_in_the_middle": {"upward_polarisation_of_its_structure_at_no_field_uC_per_cm2": 112.1, "upward_displacement_field_uC_per_cm2": 109.6, "strain_across_the_film_percent": -0.3}, "r²SCAN+rVV10_cation_planes_from_the_bottom": {"height_A": [0.0, 2.6, 5.18, 7.75, 10.33, 12.93, 15.51, 18.04], "cations'_offset_above_their_layer's_anions_A": [0.57, 0.57, 0.56, 0.56, 0.56, 0.57, 0.56, 0.53], "that_offset_in_the_bulk_A": [0.58, 0.58, 0.58, 0.58, 0.58, 0.58, 0.58, 0.58], "states_at_the_Fermi_level_per_eV_and_cation": [0.094, 0.0079, 0.0011, 0.00024, 0.00048, 0.0029, 0.014, 0.039], "cations'_mean_Bader_charge_e": [1.67, 1.7, 1.7, 1.7, 1.7, 1.7, 1.68, 1.09]}, "r²SCAN+rVV10_interfaces": {"bottom": {"outermost_cations_to_the_electrode's_first_plane_A": 2.65, "that_plane's_buckling_A": 0.03, "outermost_non-metals'_heights_beyond_those_cations_A": {"N": [0.51, 0.6, 0.6]}, "contacts_from_the_film_to_the_electrode": [{"pair": "N–Ta", "per_nm2": 10.6, "shortest_and_mean_A": [2.07, 2.09]}, {"pair": "Sc–Ta", "per_nm2": 10.6, "shortest_and_mean_A": [3.16, 3.16]}, {"pair": "Ga–Ta", "per_nm2": 21.1, "shortest_and_mean_A": [3.31, 3.32]}], "Bader_charge_of_the_electrode's_nearer_half_e_per_nm2": 4.06, "outermost_non-metals'_mean_Bader_charges_e": {"N": -1.7}, "search": "Of 192 structures relaxed on PET-MAD, no other was distinct and low enough to try in DFT."}, "top": {"outermost_cations_to_the_electrode's_first_plane_A": 2.2, "that_plane's_buckling_A": 0.08, "outermost_non-metals'_heights_beyond_those_cations_A": {"N": [-0.57, -0.56, -0.45]}, "contacts_from_the_film_to_the_electrode": [{"pair": "N–Ta", "per_nm2": 10.6, "shortest_and_mean_A": [2.61, 2.73]}, {"pair": "Ga–Ta", "per_nm2": 21.1, "shortest_and_mean_A": [2.79, 2.81]}, {"pair": "Sc–Ta", "per_nm2": 10.6, "shortest_and_mean_A": [3.12, 3.14]}], "Bader_charge_of_the_electrode's_nearer_half_e_per_nm2": 2.85, "outermost_non-metals'_mean_Bader_charges_e": {"N": -1.69}, "search": "PET-MAD relaxed 192 structures, and DFT tried 2. In J/m² over the chosen one they had 0.00, 0.25 in r²SCAN+rVV10, roughly, and 0.00, 0.23 on PET-MAD."}}, "r²SCAN+rVV10_structure": {"formula": "N24Sc8Ga16Ta12C9", "cell_A": [[5.725, 0.0, 0.0], [-2.862, 4.958, 0.0], [0.989, 1.655, 30.115]], "atoms_x_y_z_A": "Ta 0.01 0.01 -5.08; Ta 0.01 3.31 -4.94; Ta 2.87 1.64 -4.93; C 0.97 1.66 -3.71; C 3.79 0.00 -3.71; C -1.89 3.29 -3.70; Ta -0.90 1.57 -2.66; Ta 1.95 3.39 -2.66; Ta -1.04 4.96 -2.63; N -1.02 1.77 -0.60; N 1.84 3.19 -0.60; N 2.04 0.00 -0.51; Sc 5.70 0.00 -0.06; Ga 0.01 3.28 0.03; Ga 2.88 1.68 0.03; N 0.06 3.21 1.98; N 2.93 1.75 1.98; N 5.65 0.00 2.13; Sc 1.96 0.00 2.59; Ga -0.96 1.68 2.61; Ga 1.90 3.28 2.61; N 4.69 1.76 4.56; N 1.82 3.20 4.56; N 1.98 0.01 4.73; Sc 5.65 0.00 5.13; Ga 2.86 1.70 5.20; Ga -0.01 3.27 5.21; N 2.93 1.77 7.15; N 0.06 3.20 7.16; N 5.62 0.00 7.27; Sc 1.95 0.01 7.68; Ga -0.97 1.69 7.78; Ga 1.89 3.28 7.78; N 4.69 1.76 9.74; N 1.83 3.21 9.74; N 1.99 0.00 9.82; Sc 5.68 0.00 10.29; Ga -0.01 3.29 10.35; Ga 2.85 1.68 10.35; N 0.05 3.22 12.31; N 2.91 1.74 12.31; N 5.65 0.00 12.44; Ga -0.97 1.68 12.92; Ga 1.89 3.27 12.92; Sc 1.95 0.00 12.94; N 4.69 1.76 14.87; N 1.82 3.20 14.87; N -0.89 4.96 15.13; Sc 2.75 4.96 15.49; Ga 0.01 3.23 15.52; Ga 2.87 1.73 15.52; N 0.13 3.16 17.47; N 2.99 1.80 17.47; N 5.64 0.00 17.59; Sc 1.99 0.00 17.73; Ga -0.92 1.68 18.19; Ga 1.94 3.28 18.19; Ta 0.07 0.01 20.19; Ta 0.04 3.32 20.26; Ta 2.90 1.64 20.27; C -1.88 3.32 21.36; C 3.87 0.00 21.36; C 0.99 1.65 21.38; Ta -0.93 1.65 22.60; Ta 1.96 3.34 22.60; Ta -0.91 4.94 22.62; C 0.05 0.00 23.86; C 0.04 3.31 23.86; C 2.90 1.65 23.86"}}, "notes_on_the_results": {"doubts": ["In this stack, in PBEsol a band edge at a face is within 0.3 eV of the Fermi level or past it, which may pin that method there."]}, "run_times": ["r²SCAN+rVV10 relaxation of the film's bulk crystal in VASP (12 atoms): 2,626 s on 32 vCPUs (AMD EPYC).", "r²SCAN+rVV10, PBEsol, LDA, RPBE, TASK band edges of the film's bulk crystal in VASP (12 atoms): 239 s on 32 vCPUs (AMD EPYC).", "HSE06 band edges of the film's bulk crystal in VASP (12 atoms): 3,749 s on 32 vCPUs (AMD EPYC).", "r²SCAN+rVV10 Berry phases and PBEsol optical permittivity of the film's bulk crystal in VASP (12 atoms): 886 s on 32 vCPUs (AMD EPYC).", "r²SCAN+rVV10 relaxation of an electrode's bulk crystal in VASP (8 atoms): 668 s on 16 vCPUs (AMD EPYC).", "search for an interface's structure with the learned potential PET-MAD, 2 runs (45 atoms): 171 to 185 s each on 32 vCPUs (AMD EPYC).", "first relaxation of a capacitor with the learned potential PET-MAD, 3 runs (57 to 69 atoms): 12 to 16 s each on 8 vCPUs (AMD EPYC).", "r²SCAN+rVV10 relaxation of a capacitor in VASP, with steps from PET-MAD, 3 runs (57 to 69 atoms): 1,087 to 2,605 s each on 32 vCPUs (AMD EPYC).", "r²SCAN+rVV10 single point of a capacitor in VASP, with Bader charges by critic2 (69 atoms): 601 s on 32 vCPUs (Intel Xeon).", "PBEsol, LDA, RPBE single points of a capacitor in VASP (69 atoms): 448 s on 32 vCPUs (Intel Xeon).", "PBEsol single point of a capacitor in VASP (69 atoms): 467 s on 32 vCPUs (Intel Xeon).", "r²SCAN+rVV10 single point of a capacitor with spin in VASP (69 atoms): 1,194 s on 32 vCPUs (AMD EPYC).", "r²SCAN+rVV10 band edges and Berry phase of a crystal that repeats the film's middle in VASP (12 atoms): 110 s on 32 vCPUs (AMD EPYC)."]}